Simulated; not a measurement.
{"formula": "BaHgSnS4", "space_group": "Ama2", "property": "Mössbauer parameters", "of": {"nucleus": "119Sn"}, "method": {"name": "r²SCAN+rVV10", "program": "dft", "known_error": "In our tests its isomer shifts missed 27 measured ones by 0.12 mm/s on average, and its splittings were typically a quarter off, and too large for tin(II)."}, "notes": ["The parameters are for atoms at rest. Velocities are for the γ ray of 23.87 keV. The splitting has the sign of eQVzz, for the excited level's tabulated quadrupole moment Q of −132 mb (Stone, IAEA, INDC(NDS)-0833, 2021).", "The isomer shift is against CaSnO₃ or SnO₂, from the density at the nucleus by a straight line that is fitted to the measured shifts of 27 sites. How well it ranks similar crystals hasn't been tested.", "Spin–orbit coupling is left out, which can move the gradients at and beside Hg and Sn. In our tests it moved some heavy elements' by next to nothing, and Bi's in Bi₂Se₃ by over half.", "The remaining notes are on the crystal's structure and ground state.", "A measured crystal that otherwise matches it is reported with a distortion to a lower symmetry, which the calculated one lacks.", "The gap in r²SCAN+rVV10 is typically 20 to 30% too narrow, by our tests."], "structure": {"cell": {"a": 10.829, "b": 10.831, "c": 6.663}, "sites": [["Ba", "4a", 0, 0, 0], ["Hg", "4b", 0.25, 0.1749, 0.45], ["Sn", "4b", 0.25, 0.2875, 0.9853], ["S", "4b", 0.25, 0.0959, 0.7913], ["S", "4b", 0.25, 0.4477, 0.747], ["S", "8c", 0.079, 0.2658, 0.2151]], "relaxed_in": "r²SCAN+rVV10", "starting_structure": "a calculated one from the Materials Project"}, "values": {"sites": {"Sn": {"isomer_shift_mm_per_s": 1.34, "quadrupole_splitting_mm_per_s": 0.66, "Vzz_1e21_V_per_m2": -7.7, "asymmetry": 0.41, "Vzz_axis": "at 13° to its shortest bond (to S)"}}}, "ground_state": {"method": "r²SCAN+rVV10", "program": "dft", "energy_above_hull_meV_per_atom": 4, "magnetic_order": "none"}, "notes_on_the_results": {"notes": ["By Löwdin's projections, Sn's valence shell holds 1.16 s and 1.98 p electrons, of which the p orbital along the axis of Vzz holds 0.69 electrons, and the two across it 0.65 each on average. These counts move charge from anions to cations, so they compare only between sites with like neighbours, and to about 0.03 electron. In our tests an imbalance of under 0.2 electron followed the gradient poorly. In a few test crystals an s electron was worth about +3.6 mm/s of shift, and a p electron −0.4."]}, "run_times": {"this_property": ["r²SCAN+rVV10 single point with electric field gradients (14 atoms, 108 k-points): 38 s on 4 vCPUs (AMD EPYC).", "r²SCAN+rVV10 single point (14 atoms, 108 k-points): 48 s on 4 vCPUs (AMD EPYC).", "Together these used 5.7 vCPU-minutes."]}}